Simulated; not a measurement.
{"formula": "TmPaGe2O8", "space_group": "I-4m2", "property": "relaxed structure and formation energy", "method": {"name": "r²SCAN", "program": "Our DFT code, and our DFT code for spin–orbit coupling", "known_error": "On compounds of Pa to Cm in our tests, with or without rVV10, it missed over 50 measured formation enthalpies by 0.07 to 0.08 eV per atom and 147 volumes by 2.2% on average. Its competing phases and elements may have used any of our builds. Put on one zero, their energies agreed within 0.13 meV per atom in nine of ten, but about one magnetic run in fifty ended in another state."}, "notes": ["A learned potential took the relaxation's first steps, and DFT finished it. No distortion of lower symmetry was looked for, except any that an order of spins or orbitals brings, so the crystal may be unstable against one.", "The values with spin–orbit coupling rest on a further run, with no atom moved. All the others leave it out. With Pa to Cm we haven't tested the coupling's effect on the formation energy against measurement, and it can differ much between functionals and between programs.", "The hull is built from a list of measured and predicted phases of these elements, in the same method. Most of those were relaxed by a learned potential and then loosely by DFT, which in a few left the potential's cell as it was.", "A label such as Ge1 counts that element's sites, in the structure's order.", "Our list of phases has no other structure of this formula, so none was compared.", "Few compounds of Pa have been made, so a missing competing phase is likelier than usual.", "Tm is calculated as trivalent, with its 4f electrons held in the core, so their moment and levels are left out. Its PAW file is pslibrary's, regenerated with an added f projector that was set by agreement with VASP.", "Protactinium has no stable isotope, so this crystal is radioactive.", "Where empty 5f levels set the gap, that in r²SCAN can be far narrower than a hybrid functional's, and we haven't tested it against measurement.", "With spin–orbit coupling a gap in r²SCAN is usually too narrow, so it needn't be nearer the real one than the gap without."], "values": {"formation_energy_eV_per_atom": -2.916, "energy_above_hull_meV_per_atom": 23, "band_gap_eV": 3.61, "gap_is_direct": false, "least_direct_gap_eV": 3.62, "density_g_per_cm3": 7.19, "volume_Å3_per_atom": 12.95, "magnetic_order_without_4f_moments": "none", "formation_energy_with_spin_orbit_eV_per_atom": -2.924, "band_gap_with_spin_orbit_eV": 3.28, "least_direct_gap_with_spin_orbit_eV": 3.33, "dimensions_of_bonding": 3, "is_polar": false, "nearest_neighbours_Å": {"Ge–O": 1.75, "Pa–O": 2.23, "Tm–O": 2.24}, "neighbours": {"Tm": "8 O (4 at 2.24 and 4 at 2.41 Å)", "Pa": "8 O (4 at 2.23 and 4 at 2.38 Å)", "Ge1": "4 O at 1.75 Å [GeO₄ tetrahedron, angles 96 to 116°]", "Ge2": "4 O at 1.75 Å [GeO₄ tetrahedron, angles 94 to 118°]", "O1": "1 Ge at 1.75 Å, 1 Pa at 2.23 Å and 1 Tm at 2.41 Å", "O2": "1 Ge at 1.75 Å, 1 Tm at 2.24 Å and 1 Pa at 2.38 Å"}, "shortest_distances_of_other_pairs_Å": {"Tm–Ge": 3.2, "Pa–Ge": 3.2, "Tm–Pa": 3.83, "Ge–Ge": 3.83}, "lowest_mixture_of_other_formulas": [{"formula": "GeO2", "space_group": "P4_2/mnm", "share_of_atoms": 0.5, "formation_energy_eV_per_atom": -1.818, "structure_is_from": "the Materials Project"}, {"formula": "TmPaO4", "space_group": "P4/mmm", "share_of_atoms": 0.5, "formation_energy_eV_per_atom": -4.059, "structure_is_from": "the Materials Project"}], "energy_above_that_mixture_meV_per_atom": 23}, "structure": {"cell": {"a": 6.971, "c": 6.396}, "sites": [["Tm", "2a", 0, 0, 0], ["Pa", "2c", 0, 0.5, 0.25], ["Ge", "2b", 0, 0, 0.5], ["Ge", "2d", 0, 0.5, 0.75], ["O", "8i", 0.1868, 0, 0.6823], ["O", "8i", 0.3158, 0, 0.0638]], "relaxed_in": "r²SCAN", "before_relaxation": {"source": "a calculated one from the Alexandria database", "space_group": "I-4m2", "cell": {"a": 7.032, "c": 6.454}, "sites": [["Tm", "2a", 0, 0, 0], ["Pa", "2c", 0, 0.5, 0.25], ["Ge", "2b", 0, 0, 0.5], ["Ge", "2d", 0, 0.5, 0.75], ["O", "8i", 0.1871, 0, 0.6831], ["O", "8i", 0.3165, 0, 0.062]]}}, "notes_on_the_results": {"notes": ["Through its 8 O, Tm shares edges with 4 Pa and 2 Ge, and corners with 4 Ge. Through its 8 O, Pa shares edges with 4 Tm and 2 Ge, and corners with 4 Ge. Through its 4 O, Ge1 shares edges with 2 Tm, and corners with 4 Pa. Through its 4 O, Ge2 shares edges with 2 Pa, and corners with 4 Tm.", "The formation energy is relative to hcp Tm (with weak ferromagnetic 5d moments in r²SCAN; another order or stacking of that metal may lie slightly lower), tetragonal Pa, diamond Ge and O₂ molecules.", "Formation energies here have false steps from one lanthanide to the next. In our tests against measurement, and relative to La₂O₃, the sesquioxides in plain r²SCAN are bound too weakly by 0.4 eV for each Pr, 0.25 for Nd and 0.1 for Sm, and too strongly for Tb to Tm. The steps are smaller in alloys. The energy above the hull mostly cancels these steps. These calculations overstate the lanthanides' contraction. In our r²SCAN tests against measured cells, insulators' volumes were typically 2% too large with Pr or Nd and 1 to 2% too small with Dy to Tm, against 0.5% too large with Y, La or Lu. Tm's empty 4f level may really lie below the conduction band, and narrow the gap.", "No moments survive from a start with parallel spins.", "The band gap is indirect, from the zone-boundary point k = (0.5, 0, 0.5) to the zone-boundary point k = (0.5, 0.5, 0.5). The least direct gap lies at the zone-boundary point k = (0.5, 0, 0.5). Here k is in the reciprocal axes of the conventional cell.", "The earlier builds can't add it with PAW files that hold 4f electrons in the core. The two runs' gaps are 3.31 eV with the coupling and 3.64 eV without it, and the gap that is given adds that change to the ground state's own."]}, "run_times": {"relaxation_and_ground_state": ["The learned potential PET-OMat, first guess at the structure, which DFT may not use (12 atoms): 12 s on 4 vCPUs (AMD EPYC).", "Our DFT code, r²SCAN single point, 2 runs (12 atoms): 25 s (256 k-points) and 28 s (4×4×4 k-mesh, spin-polarised) on 4 vCPUs (Intel Xeon).", "Our DFT code, r²SCAN relaxation (12 atoms, 4×4×4 k-mesh, 6 steps): 24 s on 4 vCPUs (Intel Xeon).", "Our DFT code, r²SCAN single point with band energies, 2 runs (12 atoms, 4×4×4 k-mesh): 19 s (bands at 45 k-points) and 34 s (bands at 60 k-points) on 4 vCPUs (Intel Xeon).", "Our DFT code, r²SCAN single point with band energies (12 atoms, 45 k-points, bands at 10 k-points): 14 s on 4 vCPUs (Intel Xeon).", "Our DFT code, r²SCAN+SOC single point with band energies (12 atoms, 45 k-points, bands at 10 k-points, with a search for the band edges over many further k-points): 61 s on 4 vCPUs (Intel Xeon).", "Together these used 14 vCPU-minutes."]}}